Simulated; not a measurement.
{"material": "amorphous Ga₀.₆Si₀.₄O₁.₇ on 4H-SiC", "family": "amorphous insulators on GaN and silicon carbide", "design": {"channel": "4H-SiC", "host": "Ga", "guest": "Si", "share": 0.4, "nitrogen": 0}, "what": "one periodic stack of amorphous Ga₀.₆Si₀.₄O₁.₇ and 4H-SiC(0001), with two interfaces", "formula": "Ga24C120H24O80Si136", "method": "Quenched from the melt with the learned potential PET-MAD, and partly relaxed in r²SCAN with the channel's inner planes held. The barriers use this stack's line-up, HSE06 edges for the channel, and dielectric-dependent PBE0 edges for the vibrating glass. The channel is two mirrored halves, whose backs are capped with hydrogen and face each other across a gap.", "check_against_measurements": {"summary": "Barriers for holes were compared with 18 photoemission values from three groups, mostly of simple oxides on GaN. A change of insulator within one group's values was 0.63 eV off, against 1.03 eV for predicting no change, but among the metal oxides alone it was hardly better than predicting no change. Barriers for electrons failed the same check (1.6 eV off, no better than no change), and oxynitrides, the interface's own dipole and the other properties are unchecked.", "properties": {"barrier for holes": {"bar": "missed, with an error in a change of 0.63 eV, where 0.5 was allowed and predicting no change gives 1.03", "least_change_taken_as_resolved": "0.65 eV"}}, "failed": {"barrier for electrons": "an error in a change of 1.63 eV, against a bar of 0.50 and 1.60 for predicting no change"}}, "known_limit": "Against 12 measured cases on GaN and SiC, ten of this method's conduction edges were within about 0.8 eV, as often high as low. MgO's was about 3 eV too low, and that of an oxide of Al and Ti 1.5 eV too high. So a change in the barrier for electrons between insulators was no better than predicting none.", "caveats": ["By our own rule, a cell is partly crystallised if its cations' strongest Bragg peak is over half a perfect crystal's. Glassy ones have 0.15 to 0.4 of it, and some lie between.", "The hybrid's gaps of these glasses can miss those of real films by about 2 eV either way. Silica's is 9.9 eV against a measured 8.9 (Afanas'ev and Stesmans, 2000), and MgO's barriers on GaN are 2.3 eV for holes and 0.1 for electrons, against a measured 1.2 and 2.8 (Supardan and colleagues, 2019)."], "quench_ps": 13.8, "partly_crystallised": false, "strongest_bragg_peak_of_the_cations": 0.243, "barriers_ev": {"electrons": 0.599, "holes": 2.652}, "r2scan_gap_at_one_k_point_ev": 2.629, "largest_force_left_ev_angstrom": 0.093, "structure_from_learned_potential": {"lattice_angstrom": [[9.228, 5.328, 0.0], [-9.228, 5.328, 0.0], [0.0, 0.0, 46.475]], "sites_fractional": [["Si", 0.0055, 0.5066, 0.5906], ["Si", 0.173, 0.8376, 0.5911], ["Si", 0.9994, 0.0042, 0.5902], ["Si", 0.1696, 0.3367, 0.5888], ["Si", 0.3357, 0.6696, 0.5878], ["Si", 0.3335, 0.1675, 0.5906], ["Si", 0.4997, 0.5032, 0.5896], ["Si", 0.664, 0.8363, 0.5894], ["Si", 0.5042, 0.0055, 0.5877], ["Si", 0.6664, 0.3348, 0.5906], ["Si", 0.831, 0.6695, 0.5918], ["Si", 0.8381, 0.1737, 0.5883], ["C", 0.169, 0.6713, 0.5761], ["C", 0.3352, 0.0028, 0.576], ["C", 0.1668, 0.1682, 0.5764], ["C", 0.3347, 0.5022, 0.5753], ["C", 0.501, 0.8368, 0.5751], ["C", 0.5001, 0.3359, 0.577], ["C", 0.6671, 0.6705, 0.5765], ["C", 0.8324, 0.0022, 0.5764], ["C", 0.6704, 0.1716, 0.5753], ["C", 0.8352, 0.5041, 0.5778], ["C", 0.0021, 0.836, 0.5783], ["C", 0.0039, 0.3391, 0.5758], ["Si", 0.1666, 0.6675, 0.5355], ["Si", 0.3332, 0.0003, 0.5356], ["Si", 0.1666, 0.1667, 0.5357], ["Si", 0.3335, 0.5, 0.5351], ["Si", 0.5003, 0.8338, 0.5349], ["Si", 0.4999, 0.3337, 0.536], ["Si", 0.6668, 0.6672, 0.5357], ["Si", 0.833, 0.0001, 0.5355], ["Si", 0.6673, 0.1678, 0.5351], ["Si", 0.8336, 0.5008, 0.5364], ["Si", 0.0004, 0.8336, 0.5365], ["Si", 0.0006, 0.3346, 0.5353], ["C", 0.1667, 0.5, 0.5221], ["C", 0.3333, 0.8333, 0.5221], ["C", 0.1667, 1.0, 0.5221], ["C", 0.3333, 0.3333, 0.5221], ["C", 0.5, 0.6667, 0.5221], ["C", 0.5, 0.1667, 0.5221], ["C", 0.6667, 0.5, 0.5221], ["C", 0.8333, 0.8333, 0.5221], ["C", 0.6667, 1.0, 0.5221], ["C", 0.8333, 0.3333, 0.5221], ["C", 0.0, 0.6667, 0.5221], ["C", 0.0, 0.1667, 0.5221], ["Si", 0.1667, 0.5, 0.4813], ["Si", 0.3333, 0.8333, 0.4813], ["Si", 0.1667, 1.0, 0.4813], ["Si", 0.3333, 0.3333, 0.4813], ["Si", 0.5, 0.6667, 0.4813], ["Si", 0.5, 0.1667, 0.4813], ["Si", 0.6667, 0.5, 0.4813], ["Si", 0.8333, 0.8333, 0.4813], ["Si", 0.6667, 1.0, 0.4813], ["Si", 0.8333, 0.3333, 0.4813], ["Si", 0.0, 0.6667, 0.4813], ["Si", 0.0, 0.1667, 0.4813], ["C", 0.1667, 0.6667, 0.4677], ["C", 0.3333, 0.0, 0.4677], ["C", 0.1667, 0.1667, 0.4677], ["C", 0.3333, 0.5, 0.4677], ["C", 0.5, 0.8333, 0.4677], ["C", 0.5, 0.3333, 0.4677], ["C", 0.6667, 0.6667, 0.4677], ["C", 0.8333, 0.0, 0.4677], ["C", 0.6667, 0.1667, 0.4677], ["C", 0.8333, 0.5, 0.4677], ["C", 0.0, 0.8333, 0.4677], ["C", 0.0, 0.3333, 0.4677], ["Si", 0.1667, 0.6667, 0.4271], ["Si", 0.3333, 0.0, 0.4271], ["Si", 0.1667, 0.1667, 0.4271], ["Si", 0.3333, 0.5, 0.4271], ["Si", 0.5, 0.8333, 0.4271], ["Si", 0.5, 0.3333, 0.4271], ["Si", 0.6667, 0.6667, 0.4271], ["Si", 0.8333, 0.0, 0.4271], ["Si", 0.6667, 0.1667, 0.4271], ["Si", 0.8333, 0.5, 0.4271], ["Si", 0.0, 0.8333, 0.4271], ["Si", 0.0, 0.3333, 0.4271], ["C", 1.0, 0.5, 0.4137], ["C", 0.1667, 0.8333, 0.4137], ["C", 0.0, 0.0, 0.4137], ["C", 0.1667, 0.3333, 0.4137], ["C", 0.3333, 0.6667, 0.4137], ["C", 0.3333, 0.1667, 0.4137], ["C", 0.5, 0.5, 0.4137], ["C", 0.6667, 0.8333, 0.4137], ["C", 0.5, 1.0, 0.4137], ["C", 0.6667, 0.3333, 0.4137], ["C", 0.8333, 0.6667, 0.4137], ["C", 0.8333, 0.1667, 0.4137], ["Si", 1.0, 0.5, 0.373], ["Si", 0.1667, 0.8333, 0.373], ["Si", 0.0, 0.0, 0.373], ["Si", 0.1667, 0.3333, 0.373], ["Si", 0.3333, 0.6667, 0.373], ["Si", 0.3333, 0.1667, 0.373], ["Si", 0.5, 0.5, 0.373], ["Si", 0.6667, 0.8333, 0.373], ["Si", 0.5, 1.0, 0.373], ["Si", 0.6667, 0.3333, 0.373], ["Si", 0.8333, 0.6667, 0.373], ["Si", 0.8333, 0.1667, 0.373], ["C", 0.1667, 0.6667, 0.3594], ["C", 0.3333, 0.0, 0.3594], ["C", 0.1667, 0.1667, 0.3594], ["C", 0.3333, 0.5, 0.3594], ["C", 0.5, 0.8333, 0.3594], ["C", 0.5, 0.3333, 0.3594], ["C", 0.6667, 0.6667, 0.3594], ["C", 0.8333, 0.0, 0.3594], ["C", 0.6667, 0.1667, 0.3594], ["C", 0.8333, 0.5, 0.3594], ["C", 0.0, 0.8333, 0.3594], ["C", 0.0, 0.3333, 0.3594], ["H", 0.1667, 0.6667, 0.3364], ["H", 0.3333, 0.0, 0.3364], ["H", 0.1667, 0.1667, 0.3364], ["H", 0.3333, 0.5, 0.3364], ["H", 0.5, 0.8333, 0.3364], ["H", 0.5, 0.3333, 0.3364], ["H", 0.6667, 0.6667, 0.3364], ["H", 0.8333, 0.0, 0.3364], ["H", 0.6667, 0.1667, 0.3364], ["H", 0.8333, 0.5, 0.3364], ["H", 0.0, 0.8333, 0.3364], ["H", 0.0, 0.3333, 0.3364], ["Si", 0.0016, 0.5003, 0.0002], ["Si", 0.1644, 0.8313, 0.0015], ["Si", 0.0002, 0.9976, 0.0001], ["Si", 0.1675, 0.3333, 0.0006], ["Si", 0.333, 0.6696, 0.002], ["Si", 0.3295, 0.1622, 0.0012], ["Si", 0.4986, 0.5017, 0.0001], ["Si", 0.6606, 0.8294, 0.9978], ["Si", 0.5017, 0.0016, 0.9986], ["Si", 0.6655, 0.336, 0.0001], ["Si", 0.8288, 0.6644, 0.9996], ["Si", 0.8348, 0.1699, 0.9993], ["C", 0.1658, 0.6671, 0.0144], ["C", 0.3342, 0.9988, 0.0137], ["C", 0.1657, 0.1653, 0.0139], ["C", 0.3326, 0.5012, 0.0139], ["C", 0.5003, 0.8368, 0.0135], ["C", 0.4961, 0.3318, 0.0131], ["C", 0.6642, 0.667, 0.0138], ["C", 0.8316, 0.9985, 0.0113], ["C", 0.6662, 0.168, 0.0127], ["C", 0.833, 0.499, 0.0133], ["C", 0.9975, 0.8311, 0.0139], ["C", 0.0008, 0.3332, 0.0137], ["Si", 0.1663, 0.6668, 0.0547], ["Si", 0.334, 0.9998, 0.0544], ["Si", 0.1665, 0.1664, 0.0545], ["Si", 0.3334, 0.5003, 0.0544], ["Si", 0.5006, 0.8345, 0.054], ["Si", 0.4992, 0.3331, 0.0541], ["Si", 0.6663, 0.6672, 0.0539], ["Si", 0.8327, 0.9992, 0.0532], ["Si", 0.6666, 0.1668, 0.0537], ["Si", 0.8331, 0.4997, 0.054], ["Si", 0.9991, 0.8327, 0.0543], ["Si", 0.9999, 0.3331, 0.0542], ["C", 0.1667, 0.5, 0.0676], ["C", 0.3333, 0.8333, 0.0676], ["C", 0.1667, 1.0, 0.0676], ["C", 0.3333, 0.3333, 0.0676], ["C", 0.5, 0.6667, 0.0676], ["C", 0.5, 0.1667, 0.0676], ["C", 0.6667, 0.5, 0.0676], ["C", 0.8333, 0.8333, 0.0676], ["C", 0.6667, 1.0, 0.0676], ["C", 0.8333, 0.3333, 0.0676], ["C", 0.0, 0.6667, 0.0676], ["C", 0.0, 0.1667, 0.0676], ["Si", 0.1667, 0.5, 0.1084], ["Si", 0.3333, 0.8333, 0.1084], ["Si", 0.1667, 1.0, 0.1084], ["Si", 0.3333, 0.3333, 0.1084], ["Si", 0.5, 0.6667, 0.1084], ["Si", 0.5, 0.1667, 0.1084], ["Si", 0.6667, 0.5, 0.1084], ["Si", 0.8333, 0.8333, 0.1084], ["Si", 0.6667, 1.0, 0.1084], ["Si", 0.8333, 0.3333, 0.1084], ["Si", 0.0, 0.6667, 0.1084], ["Si", 0.0, 0.1667, 0.1084], ["C", 0.1667, 0.6667, 0.1219], ["C", 0.3333, 0.0, 0.1219], ["C", 0.1667, 0.1667, 0.1219], ["C", 0.3333, 0.5, 0.1219], ["C", 0.5, 0.8333, 0.1219], ["C", 0.5, 0.3333, 0.1219], ["C", 0.6667, 0.6667, 0.1219], ["C", 0.8333, 0.0, 0.1219], ["C", 0.6667, 0.1667, 0.1219], ["C", 0.8333, 0.5, 0.1219], ["C", 0.0, 0.8333, 0.1219], ["C", 0.0, 0.3333, 0.1219], ["Si", 0.1667, 0.6667, 0.1625], ["Si", 0.3333, 0.0, 0.1625], ["Si", 0.1667, 0.1667, 0.1625], ["Si", 0.3333, 0.5, 0.1625], ["Si", 0.5, 0.8333, 0.1625], ["Si", 0.5, 0.3333, 0.1625], ["Si", 0.6667, 0.6667, 0.1625], ["Si", 0.8333, 0.0, 0.1625], ["Si", 0.6667, 0.1667, 0.1625], ["Si", 0.8333, 0.5, 0.1625], ["Si", 0.0, 0.8333, 0.1625], ["Si", 0.0, 0.3333, 0.1625], ["C", 1.0, 0.5, 0.176], ["C", 0.1667, 0.8333, 0.176], ["C", 0.0, 0.0, 0.176], ["C", 0.1667, 0.3333, 0.176], ["C", 0.3333, 0.6667, 0.176], ["C", 0.3333, 0.1667, 0.176], ["C", 0.5, 0.5, 0.176], ["C", 0.6667, 0.8333, 0.176], ["C", 0.5, 1.0, 0.176], ["C", 0.6667, 0.3333, 0.176], ["C", 0.8333, 0.6667, 0.176], ["C", 0.8333, 0.1667, 0.176], ["Si", 1.0, 0.5, 0.2167], ["Si", 0.1667, 0.8333, 0.2167], ["Si", 0.0, 0.0, 0.2167], ["Si", 0.1667, 0.3333, 0.2167], ["Si", 0.3333, 0.6667, 0.2167], ["Si", 0.3333, 0.1667, 0.2167], ["Si", 0.5, 0.5, 0.2167], ["Si", 0.6667, 0.8333, 0.2167], ["Si", 0.5, 1.0, 0.2167], ["Si", 0.6667, 0.3333, 0.2167], ["Si", 0.8333, 0.6667, 0.2167], ["Si", 0.8333, 0.1667, 0.2167], ["C", 0.1667, 0.6667, 0.2303], ["C", 0.3333, 0.0, 0.2303], ["C", 0.1667, 0.1667, 0.2303], ["C", 0.3333, 0.5, 0.2303], ["C", 0.5, 0.8333, 0.2303], ["C", 0.5, 0.3333, 0.2303], ["C", 0.6667, 0.6667, 0.2303], ["C", 0.8333, 0.0, 0.2303], ["C", 0.6667, 0.1667, 0.2303], ["C", 0.8333, 0.5, 0.2303], ["C", 0.0, 0.8333, 0.2303], ["C", 0.0, 0.3333, 0.2303], ["H", 0.1667, 0.6667, 0.2533], ["H", 0.3333, 0.0, 0.2533], ["H", 0.1667, 0.1667, 0.2533], ["H", 0.3333, 0.5, 0.2533], ["H", 0.5, 0.8333, 0.2533], ["H", 0.5, 0.3333, 0.2533], ["H", 0.6667, 0.6667, 0.2533], ["H", 0.8333, 0.0, 0.2533], ["H", 0.6667, 0.1667, 0.2533], ["H", 0.8333, 0.5, 0.2533], ["H", 0.0, 0.8333, 0.2533], ["H", 0.0, 0.3333, 0.2533], ["Ga", 0.1231, 0.2688, 0.8479], ["Si", 0.9998, 0.1958, 0.709], ["O", 0.1733, 0.4398, 0.8682], ["O", 0.1801, 0.0639, 0.7705], ["O", 0.4958, 0.5172, 0.6249], ["O", 0.0302, 0.9988, 0.9651], ["O", 0.4992, 0.5062, 0.9649], ["O", 0.4658, 0.9519, 0.7213], ["O", 0.1768, 0.3298, 0.9659], ["O", 0.1191, 0.0098, 0.6728], ["O", 0.3154, 0.1306, 0.9641], ["Ga", 0.1793, 0.1041, 0.8922], ["O", 0.9134, 0.7824, 0.7334], ["Si", 0.2555, 0.4623, 0.7403], ["O", 0.1189, 0.7403, 0.6847], ["O", 0.3351, 0.6775, 0.9666], ["Si", 0.1575, 0.9776, 0.9508], ["O", 0.8512, 0.1912, 0.6238], ["O", 0.986, 0.012, 0.6251], ["O", 0.5413, 0.3243, 0.9147], ["O", 0.2414, 0.3884, 0.7708], ["O", 0.6326, 0.818, 0.9633], ["Ga", 0.2873, 0.8311, 0.7044], ["O", 0.1471, 0.3366, 0.718], ["O", 0.8371, 0.3399, 0.9201], ["Si", 0.2977, 0.8281, 0.8261], ["O", 0.4713, 0.6217, 0.8622], ["Ga", 0.7388, 0.4088, 0.8493], ["Si", 0.816, 0.3266, 0.7033], ["O", 0.4299, 0.766, 0.9137], ["Si", 0.5551, 0.6275, 0.707], ["Si", 0.5319, 0.0715, 0.6966], ["Ga", 0.4859, 0.6596, 0.9424], ["O", 0.6482, 0.8319, 0.6258], ["O", 0.639, 0.2397, 0.7054], ["Si", 0.882, 0.2286, 0.801], ["O", 0.9938, 0.167, 0.6728], ["O", 0.2281, 0.2312, 0.82], ["Ga", 0.1418, 0.2022, 0.7827], ["Si", 0.9148, 0.5004, 0.9058], ["O", 0.5207, 0.6321, 0.6718], ["O", 0.506, 0.0194, 0.9623], ["O", 0.947, 0.136, 0.7878], ["O", 0.0885, 0.6082, 0.9096], ["O", 0.2145, 0.919, 0.8272], ["O", 0.387, 0.0477, 0.6801], ["Ga", 0.827, 0.8709, 0.7132], ["O", 0.4103, 0.5263, 0.7245], ["O", 0.3463, 0.6749, 0.6231], ["O", 0.5223, 0.0126, 0.6228], ["O", 0.27, 0.5078, 0.9234], ["Si", 0.984, 0.0128, 0.6597], ["O", 0.1757, 0.3477, 0.6242], ["Ga", 0.1757, 0.6062, 0.9425], ["O", 0.1907, 0.8375, 0.6268], ["Si", 0.1901, 0.6987, 0.7657], ["Si", 0.8544, 0.2034, 0.93], ["O", 0.1966, 0.8235, 0.7439], ["O", 0.8617, 0.3332, 0.7787], ["O", 0.8495, 0.4956, 0.8191], ["Si", 0.5079, 0.2198, 0.8861], ["O", 0.8676, 0.2201, 0.7175], ["O", 0.8551, 0.3323, 0.6688], ["O", 0.0166, 0.248, 0.9203], ["Ga", 0.3425, 0.5201, 0.6458], ["O", 0.4667, 0.9321, 0.837], ["O", 0.6687, 0.5693, 0.705], ["O", 0.1666, 0.8425, 0.9657], ["O", 0.66, 0.3199, 0.6252], ["O", 0.1542, 0.9628, 0.9172], ["O", 0.4936, 0.1749, 0.8146], ["O", 0.6377, 0.7898, 0.72], ["O", 0.0186, 0.508, 0.9657], ["O", 0.6482, 0.3414, 0.9647], ["O", 0.8126, 0.5665, 0.9103], ["O", 0.6307, 0.0433, 0.6717], ["Ga", 0.0869, 0.9149, 0.748], ["O", 0.0278, 0.6159, 0.7784], ["Ga", 0.0193, 0.3466, 0.6476], ["O", 0.8148, 0.6726, 0.6267], ["O", 0.6254, 0.2026, 0.8625], ["Ga", 0.172, 0.6666, 0.6545], ["Ga", 0.4987, 0.1864, 0.9441], ["O", 0.2657, 0.2626, 0.9159], ["Ga", 0.065, 0.5034, 0.8475], ["O", 0.3495, 0.1512, 0.8695], ["Ga", 0.8013, 0.577, 0.7303], ["Ga", 0.5621, 0.5497, 0.8815], ["Ga", 0.5145, 0.8704, 0.6476], ["Ga", 0.699, 0.1957, 0.6442], ["O", 0.2272, 0.6898, 0.8492], ["O", 0.9082, 0.4687, 0.8703], ["O", 0.5973, 0.615, 0.9174], ["Si", 0.1824, 0.3321, 0.931], ["O", 0.1824, 0.4943, 0.6672], ["O", 0.0284, 0.5147, 0.6258], ["O", 0.5835, 0.4088, 0.8644], ["O", 0.7278, 0.1351, 0.818], ["O", 0.3664, 0.7767, 0.6718], ["Si", 0.5749, 0.1029, 0.831], ["Ga", 0.3265, 0.6213, 0.8826], ["Ga", 0.6844, 0.6971, 0.6473], ["O", 0.9774, 0.0485, 0.7234], ["O", 0.7487, 0.5086, 0.7668], ["Ga", 0.5437, 0.9566, 0.9234], ["O", 0.8388, 0.183, 0.9647], ["O", 0.4755, 0.0779, 0.9092], ["Si", 0.8633, 0.4851, 0.7843], ["O", 0.7332, 0.0563, 0.9155], ["O", 0.2945, 0.7644, 0.7939], ["O", 0.3244, 0.1551, 0.625], ["O", 0.8182, 0.6573, 0.9654], ["O", 0.2282, 0.6002, 0.7449], ["Ga", 0.3079, 0.1167, 0.8278], ["O", 0.0055, 0.3318, 0.826], ["Ga", 0.6815, 0.5263, 0.9401], ["O", 0.8315, 0.8716, 0.6718], ["O", 0.052, 0.1044, 0.8678], ["O", 0.8901, 0.4821, 0.7174], ["Ga", 0.2587, 0.0077, 0.651]]}, "structure_after_r2scan": {"lattice_angstrom": [[9.228, 5.328, 0.0], [-9.228, 5.328, 0.0], [0.0, 0.0, 46.475]], "sites_fractional": [["Si", 0.0036, 0.5035, 0.5901], ["Si", 0.172, 0.8352, 0.5905], ["Si", 0.998, 0.0011, 0.5899], ["Si", 0.1682, 0.3336, 0.5885], ["Si", 0.3332, 0.6662, 0.5877], ["Si", 0.3316, 0.1646, 0.5904], ["Si", 0.4986, 0.5004, 0.5889], ["Si", 0.6627, 0.8334, 0.5892], ["Si", 0.5032, 0.0029, 0.5877], ["Si", 0.6652, 0.3323, 0.5905], ["Si", 0.8302, 0.6666, 0.5914], ["Si", 0.8368, 0.1711, 0.5881], ["C", 0.1674, 0.6686, 0.5759], ["C", 0.3349, 0.0009, 0.5759], ["C", 0.1653, 0.1656, 0.5762], ["C", 0.3334, 0.4998, 0.5751], ["C", 0.4993, 0.8339, 0.5753], ["C", 0.499, 0.3334, 0.5768], ["C", 0.6663, 0.6683, 0.5762], ["C", 0.8312, 0.9998, 0.5764], ["C", 0.6692, 0.1692, 0.5752], ["C", 0.8339, 0.5014, 0.5776], ["C", 0.0012, 0.8338, 0.5781], ["C", 0.0027, 0.3365, 0.5756], ["Si", 0.1664, 0.6671, 0.5354], ["Si", 0.3333, 0.0, 0.5355], ["Si", 0.1664, 0.1662, 0.5356], ["Si", 0.3332, 0.4996, 0.535], ["Si", 0.5, 0.8333, 0.535], ["Si", 0.4997, 0.3331, 0.536], ["Si", 0.6667, 0.667, 0.5356], ["Si", 0.8327, 0.9996, 0.5355], ["Si", 0.6672, 0.1675, 0.5352], ["Si", 0.8334, 0.5003, 0.5363], ["Si", 0.0004, 0.8332, 0.5364], ["Si", 0.0005, 0.3341, 0.5353], ["C", 0.1667, 0.5, 0.5221], ["C", 0.3333, 0.8333, 0.5221], ["C", 0.1667, 1.0, 0.5221], ["C", 0.3333, 0.3333, 0.5221], ["C", 0.5, 0.6667, 0.5221], ["C", 0.5, 0.1667, 0.5221], ["C", 0.6667, 0.5, 0.5221], ["C", 0.8333, 0.8333, 0.5221], ["C", 0.6667, 1.0, 0.5221], ["C", 0.8333, 0.3333, 0.5221], ["C", 0.0, 0.6667, 0.5221], ["C", 0.0, 0.1667, 0.5221], ["Si", 0.1667, 0.5, 0.4813], ["Si", 0.3333, 0.8333, 0.4813], ["Si", 0.1667, 1.0, 0.4813], ["Si", 0.3333, 0.3333, 0.4813], ["Si", 0.5, 0.6667, 0.4813], ["Si", 0.5, 0.1667, 0.4813], ["Si", 0.6667, 0.5, 0.4813], ["Si", 0.8333, 0.8333, 0.4813], ["Si", 0.6667, 1.0, 0.4813], ["Si", 0.8333, 0.3333, 0.4813], ["Si", 0.0, 0.6667, 0.4813], ["Si", 0.0, 0.1667, 0.4813], ["C", 0.1667, 0.6667, 0.4677], ["C", 0.3333, 0.0, 0.4677], ["C", 0.1667, 0.1667, 0.4677], ["C", 0.3333, 0.5, 0.4677], ["C", 0.5, 0.8333, 0.4677], ["C", 0.5, 0.3333, 0.4677], ["C", 0.6667, 0.6667, 0.4677], ["C", 0.8333, 0.0, 0.4677], ["C", 0.6667, 0.1667, 0.4677], ["C", 0.8333, 0.5, 0.4677], ["C", 0.0, 0.8333, 0.4677], ["C", 0.0, 0.3333, 0.4677], ["Si", 0.1667, 0.6667, 0.4271], ["Si", 0.3333, 0.0, 0.4271], ["Si", 0.1667, 0.1667, 0.4271], ["Si", 0.3333, 0.5, 0.4271], ["Si", 0.5, 0.8333, 0.4271], ["Si", 0.5, 0.3333, 0.4271], ["Si", 0.6667, 0.6667, 0.4271], ["Si", 0.8333, 0.0, 0.4271], ["Si", 0.6667, 0.1667, 0.4271], ["Si", 0.8333, 0.5, 0.4271], ["Si", 0.0, 0.8333, 0.4271], ["Si", 0.0, 0.3333, 0.4271], ["C", 1.0, 0.5, 0.4137], ["C", 0.1667, 0.8333, 0.4137], ["C", 0.0, 0.0, 0.4137], ["C", 0.1667, 0.3333, 0.4137], ["C", 0.3333, 0.6667, 0.4137], ["C", 0.3333, 0.1667, 0.4137], ["C", 0.5, 0.5, 0.4137], ["C", 0.6667, 0.8333, 0.4137], ["C", 0.5, 1.0, 0.4137], ["C", 0.6667, 0.3333, 0.4137], ["C", 0.8333, 0.6667, 0.4137], ["C", 0.8333, 0.1667, 0.4137], ["Si", 1.0, 0.5, 0.373], ["Si", 0.1667, 0.8333, 0.373], ["Si", 0.0, 0.0, 0.373], ["Si", 0.1667, 0.3333, 0.373], ["Si", 0.3333, 0.6667, 0.373], ["Si", 0.3333, 0.1667, 0.373], ["Si", 0.5, 0.5, 0.373], ["Si", 0.6667, 0.8333, 0.373], ["Si", 0.5, 1.0, 0.373], ["Si", 0.6667, 0.3333, 0.373], ["Si", 0.8333, 0.6667, 0.373], ["Si", 0.8333, 0.1667, 0.373], ["C", 0.1667, 0.6667, 0.3594], ["C", 0.3333, 0.0, 0.3594], ["C", 0.1667, 0.1667, 0.3594], ["C", 0.3333, 0.5, 0.3594], ["C", 0.5, 0.8333, 0.3594], ["C", 0.5, 0.3333, 0.3594], ["C", 0.6667, 0.6667, 0.3594], ["C", 0.8333, 0.0, 0.3594], ["C", 0.6667, 0.1667, 0.3594], ["C", 0.8333, 0.5, 0.3594], ["C", 0.0, 0.8333, 0.3594], ["C", 0.0, 0.3333, 0.3594], ["H", 0.1667, 0.6667, 0.3364], ["H", 0.3333, 0.0, 0.3364], ["H", 0.1667, 0.1667, 0.3364], ["H", 0.3333, 0.5, 0.3364], ["H", 0.5, 0.8333, 0.3364], ["H", 0.5, 0.3333, 0.3364], ["H", 0.6667, 0.6667, 0.3364], ["H", 0.8333, 0.0, 0.3364], ["H", 0.6667, 0.1667, 0.3364], ["H", 0.8333, 0.5, 0.3364], ["H", 0.0, 0.8333, 0.3364], ["H", 0.0, 0.3333, 0.3364], ["Si", 0.0012, 0.4985, 0.0003], ["Si", 0.1652, 0.831, 0.0015], ["Si", 0.0014, 0.9974, 0.0003], ["Si", 0.167, 0.3311, 0.0008], ["Si", 0.3323, 0.6671, 0.0014], ["Si", 0.33, 0.1613, 0.0011], ["Si", 0.4987, 0.5006, 0.001], ["Si", 0.6625, 0.83, 0.9987], ["Si", 0.5013, 0.0002, 0.9985], ["Si", 0.6652, 0.335, 0.9999], ["Si", 0.8333, 0.6668, 0.0008], ["Si", 0.8345, 0.1679, 0.9994], ["C", 0.166, 0.6663, 0.0141], ["C", 0.3346, 0.9982, 0.0136], ["C", 0.1665, 0.1647, 0.014], ["C", 0.332, 0.4997, 0.014], ["C", 0.4996, 0.8348, 0.0133], ["C", 0.4965, 0.3306, 0.0132], ["C", 0.666, 0.6667, 0.014], ["C", 0.8328, 0.9983, 0.0117], ["C", 0.6664, 0.1674, 0.0124], ["C", 0.8329, 0.4981, 0.0133], ["C", 0.9998, 0.8322, 0.0144], ["C", 0.0004, 0.3315, 0.0137], ["Si", 0.1665, 0.6667, 0.0545], ["Si", 0.334, 0.9996, 0.0543], ["Si", 0.1667, 0.1662, 0.0545], ["Si", 0.3331, 0.5, 0.0544], ["Si", 0.5, 0.8341, 0.054], ["Si", 0.4991, 0.3326, 0.0542], ["Si", 0.6665, 0.6671, 0.0542], ["Si", 0.8332, 0.9992, 0.0534], ["Si", 0.6665, 0.1668, 0.0537], ["Si", 0.833, 0.4991, 0.054], ["Si", 0.9996, 0.833, 0.0545], ["Si", 0.9999, 0.3328, 0.0541], ["C", 0.1667, 0.5, 0.0676], ["C", 0.3333, 0.8333, 0.0676], ["C", 0.1667, 1.0, 0.0676], ["C", 0.3333, 0.3333, 0.0676], ["C", 0.5, 0.6667, 0.0676], ["C", 0.5, 0.1667, 0.0676], ["C", 0.6667, 0.5, 0.0676], ["C", 0.8333, 0.8333, 0.0676], ["C", 0.6667, 1.0, 0.0676], ["C", 0.8333, 0.3333, 0.0676], ["C", 0.0, 0.6667, 0.0676], ["C", 0.0, 0.1667, 0.0676], ["Si", 0.1667, 0.5, 0.1084], ["Si", 0.3333, 0.8333, 0.1084], ["Si", 0.1667, 1.0, 0.1084], ["Si", 0.3333, 0.3333, 0.1084], ["Si", 0.5, 0.6667, 0.1084], ["Si", 0.5, 0.1667, 0.1084], ["Si", 0.6667, 0.5, 0.1084], ["Si", 0.8333, 0.8333, 0.1084], ["Si", 0.6667, 1.0, 0.1084], ["Si", 0.8333, 0.3333, 0.1084], ["Si", 0.0, 0.6667, 0.1084], ["Si", 0.0, 0.1667, 0.1084], ["C", 0.1667, 0.6667, 0.1219], ["C", 0.3333, 0.0, 0.1219], ["C", 0.1667, 0.1667, 0.1219], ["C", 0.3333, 0.5, 0.1219], ["C", 0.5, 0.8333, 0.1219], ["C", 0.5, 0.3333, 0.1219], ["C", 0.6667, 0.6667, 0.1219], ["C", 0.8333, 0.0, 0.1219], ["C", 0.6667, 0.1667, 0.1219], ["C", 0.8333, 0.5, 0.1219], ["C", 0.0, 0.8333, 0.1219], ["C", 0.0, 0.3333, 0.1219], ["Si", 0.1667, 0.6667, 0.1625], ["Si", 0.3333, 0.0, 0.1625], ["Si", 0.1667, 0.1667, 0.1625], ["Si", 0.3333, 0.5, 0.1625], ["Si", 0.5, 0.8333, 0.1625], ["Si", 0.5, 0.3333, 0.1625], ["Si", 0.6667, 0.6667, 0.1625], ["Si", 0.8333, 0.0, 0.1625], ["Si", 0.6667, 0.1667, 0.1625], ["Si", 0.8333, 0.5, 0.1625], ["Si", 0.0, 0.8333, 0.1625], ["Si", 0.0, 0.3333, 0.1625], ["C", 1.0, 0.5, 0.176], ["C", 0.1667, 0.8333, 0.176], ["C", 0.0, 0.0, 0.176], ["C", 0.1667, 0.3333, 0.176], ["C", 0.3333, 0.6667, 0.176], ["C", 0.3333, 0.1667, 0.176], ["C", 0.5, 0.5, 0.176], ["C", 0.6667, 0.8333, 0.176], ["C", 0.5, 1.0, 0.176], ["C", 0.6667, 0.3333, 0.176], ["C", 0.8333, 0.6667, 0.176], ["C", 0.8333, 0.1667, 0.176], ["Si", 1.0, 0.5, 0.2167], ["Si", 0.1667, 0.8333, 0.2167], ["Si", 0.0, 0.0, 0.2167], ["Si", 0.1667, 0.3333, 0.2167], ["Si", 0.3333, 0.6667, 0.2167], ["Si", 0.3333, 0.1667, 0.2167], ["Si", 0.5, 0.5, 0.2167], ["Si", 0.6667, 0.8333, 0.2167], ["Si", 0.5, 1.0, 0.2167], ["Si", 0.6667, 0.3333, 0.2167], ["Si", 0.8333, 0.6667, 0.2167], ["Si", 0.8333, 0.1667, 0.2167], ["C", 0.1667, 0.6667, 0.2303], ["C", 0.3333, 0.0, 0.2303], ["C", 0.1667, 0.1667, 0.2303], ["C", 0.3333, 0.5, 0.2303], ["C", 0.5, 0.8333, 0.2303], ["C", 0.5, 0.3333, 0.2303], ["C", 0.6667, 0.6667, 0.2303], ["C", 0.8333, 0.0, 0.2303], ["C", 0.6667, 0.1667, 0.2303], ["C", 0.8333, 0.5, 0.2303], ["C", 0.0, 0.8333, 0.2303], ["C", 0.0, 0.3333, 0.2303], ["H", 0.1667, 0.6667, 0.2533], ["H", 0.3333, 0.0, 0.2533], ["H", 0.1667, 0.1667, 0.2533], ["H", 0.3333, 0.5, 0.2533], ["H", 0.5, 0.8333, 0.2533], ["H", 0.5, 0.3333, 0.2533], ["H", 0.6667, 0.6667, 0.2533], ["H", 0.8333, 0.0, 0.2533], ["H", 0.6667, 0.1667, 0.2533], ["H", 0.8333, 0.5, 0.2533], ["H", 0.0, 0.8333, 0.2533], ["H", 0.0, 0.3333, 0.2533], ["Ga", 0.1375, 0.2729, 0.8452], ["Si", 0.9955, 0.1825, 0.7079], ["O", 0.1786, 0.4469, 0.8641], ["O", 0.1931, 0.0725, 0.7635], ["O", 0.4949, 0.5143, 0.6242], ["O", 0.0314, 0.9978, 0.9653], ["O", 0.5013, 0.5057, 0.9659], ["O", 0.4581, 0.9455, 0.7204], ["O", 0.1735, 0.3227, 0.9661], ["O", 0.1135, 0.9968, 0.6724], ["O", 0.3163, 0.1295, 0.9638], ["Ga", 0.1852, 0.0998, 0.8907], ["O", 0.9084, 0.7721, 0.7331], ["Si", 0.2512, 0.4527, 0.7377], ["O", 0.1226, 0.7342, 0.6825], ["O", 0.3329, 0.6695, 0.9657], ["Si", 0.1577, 0.9764, 0.9506], ["O", 0.849, 0.1887, 0.6237], ["O", 0.9825, 0.0048, 0.6248], ["O", 0.5235, 0.3065, 0.9113], ["O", 0.2264, 0.3861, 0.7693], ["O", 0.639, 0.8212, 0.9641], ["Ga", 0.2861, 0.8118, 0.7036], ["O", 0.1448, 0.3229, 0.7161], ["O", 0.8301, 0.3223, 0.9197], ["Si", 0.2874, 0.8199, 0.8192], ["O", 0.4646, 0.5401, 0.869], ["Ga", 0.7381, 0.3679, 0.8458], ["Si", 0.8149, 0.3169, 0.7034], ["O", 0.4368, 0.7493, 0.9135], ["Si", 0.5521, 0.6108, 0.7068], ["Si", 0.5279, 0.0671, 0.6961], ["Ga", 0.5003, 0.6624, 0.9438], ["O", 0.6447, 0.8244, 0.6258], ["O", 0.6386, 0.2326, 0.7063], ["Si", 0.8835, 0.2058, 0.7999], ["O", 0.9882, 0.1542, 0.6721], ["O", 0.242, 0.2325, 0.8171], ["Ga", 0.1496, 0.1982, 0.7802], ["Si", 0.9047, 0.4808, 0.9045], ["O", 0.5166, 0.6135, 0.6718], ["O", 0.5053, 0.0168, 0.9622], ["O", 0.9533, 0.1177, 0.7867], ["O", 0.0727, 0.5976, 0.9104], ["O", 0.2242, 0.929, 0.818], ["O", 0.3946, 0.0546, 0.6776], ["Ga", 0.819, 0.856, 0.7123], ["O", 0.4085, 0.5058, 0.7242], ["O", 0.3389, 0.6658, 0.6232], ["O", 0.5237, 0.0096, 0.6229], ["O", 0.2501, 0.4886, 0.9229], ["Si", 0.9786, 0.0004, 0.6592], ["O", 0.1739, 0.3428, 0.624], ["Ga", 0.1691, 0.5954, 0.942], ["O", 0.1926, 0.8342, 0.6262], ["Si", 0.1896, 0.6877, 0.7614], ["Si", 0.8474, 0.1862, 0.9301], ["O", 0.182, 0.808, 0.7407], ["O", 0.8562, 0.3057, 0.7773], ["O", 0.863, 0.4722, 0.8181], ["Si", 0.5094, 0.199, 0.8833], ["O", 0.8654, 0.2085, 0.717], ["O", 0.8528, 0.326, 0.6689], ["O", 0.0078, 0.2249, 0.9205], ["Ga", 0.3388, 0.5105, 0.6455], ["O", 0.4545, 0.9098, 0.8327], ["O", 0.6677, 0.5553, 0.7058], ["O", 0.1669, 0.8422, 0.9658], ["O", 0.6585, 0.3171, 0.6252], ["O", 0.1544, 0.961, 0.917], ["O", 0.5157, 0.175, 0.8147], ["O", 0.6299, 0.7737, 0.7195], ["O", 0.0154, 0.5017, 0.9658], ["O", 0.6465, 0.3421, 0.9639], ["O", 0.7911, 0.5371, 0.9093], ["O", 0.6314, 0.0401, 0.6719], ["Ga", 0.0867, 0.9147, 0.7441], ["O", 0.0355, 0.5875, 0.7764], ["Ga", 0.0164, 0.3419, 0.6469], ["O", 0.8125, 0.6667, 0.6262], ["O", 0.6248, 0.1633, 0.862], ["Ga", 0.1758, 0.6614, 0.6522], ["Ga", 0.4975, 0.1832, 0.9431], ["O", 0.2621, 0.2548, 0.9157], ["Ga", 0.0563, 0.4967, 0.8435], ["O", 0.3483, 0.1277, 0.8675], ["Ga", 0.8026, 0.5668, 0.7308], ["Ga", 0.5785, 0.4953, 0.8897], ["Ga", 0.5194, 0.8706, 0.6477], ["Ga", 0.6962, 0.192, 0.644], ["O", 0.19, 0.683, 0.8395], ["O", 0.9021, 0.4452, 0.8697], ["O", 0.6134, 0.6165, 0.9202], ["Si", 0.1723, 0.315, 0.9314], ["O", 0.1798, 0.4876, 0.6669], ["O", 0.0259, 0.5093, 0.6254], ["O", 0.5903, 0.3698, 0.8632], ["O", 0.7287, 0.1068, 0.8166], ["O", 0.372, 0.7682, 0.6716], ["Si", 0.576, 0.0774, 0.8294], ["Ga", 0.3372, 0.5735, 0.8865], ["Ga", 0.6747, 0.6818, 0.6458], ["O", 0.971, 0.0342, 0.7223], ["O", 0.7567, 0.496, 0.7674], ["Ga", 0.5384, 0.9424, 0.9239], ["O", 0.8355, 0.1749, 0.9648], ["O", 0.4784, 0.0685, 0.9092], ["Si", 0.87, 0.463, 0.7827], ["O", 0.7276, 0.0379, 0.916], ["O", 0.3038, 0.7652, 0.7873], ["O", 0.3194, 0.1508, 0.6247], ["O", 0.8365, 0.6689, 0.9663], ["O", 0.2334, 0.5986, 0.7388], ["Ga", 0.3249, 0.1209, 0.8253], ["O", 0.0035, 0.3141, 0.8248], ["Ga", 0.6965, 0.5357, 0.944], ["O", 0.8259, 0.8594, 0.6711], ["O", 0.0662, 0.1098, 0.8655], ["O", 0.8922, 0.4718, 0.7181], ["Ga", 0.2568, 0.0027, 0.6504]]}, "definitions": "The barrier for holes is the channel's valence edge less the insulator's, and that for electrons is the insulator's conduction edge less the channel's. By our own rule, the glass's valence edge passes over one filled level for every 20 anions, which in oxides usually puts it 0.2 to 0.7 eV under the highest, and with nitrogen can put it further. Its conduction edge passes over up to as many empty levels that are spread over fewer than ten atoms.", "run_times": ["r²SCAN and HSE06 on the channel's crystal (8 atoms): 8 s on 16 vCPUs (Intel Xeon).", "melt, quench and vibrations of the glass with PET-MAD, 6 runs (116 atoms): 2,761 to 3,453 s each on 4 vCPUs (AMD EPYC).", "r²SCAN relaxation of the glass in the DFT code, 6 runs (116 atoms): 217 to 787 s each on 16 vCPUs (AMD EPYC, Intel Xeon).", "levels of the glass in the DFT code, once with HSE06 and twice with dielectric-dependent PBE0, 6 runs (116 atoms): 516 to 884 s each on 16 vCPUs (AMD EPYC, Intel Xeon).", "melt and quench of the insulator on the channel with PET-MAD, 10 runs (288 atoms): 755 to 1,846 s each on 16 vCPUs (AMD EPYC, Intel Xeon).", "r²SCAN relaxation of the stack in the DFT code, 10 runs (384 atoms): 167 to 517 s each on 16 vCPUs (AMD EPYC, Intel Xeon)."]}